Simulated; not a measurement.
{"formula": "Cs2TlP", "space_group": "Imm2", "property": "electric field gradients and quadrupole couplings", "method": {"name": "r²SCAN+rVV10", "program": "dft", "known_error": "In our tests on 74 crystals, 83 quadrupole couplings of various elements lay typically 10% from the measured ones, and within 25% four times in five, though small ones can be far off."}, "notes": ["The gradients are for atoms at rest. Vzz is the tensor's principal value of largest size. A coupling is the size of eQVzz/h, for the isotope's tabulated quadrupole moment Q (Stone, IAEA, INDC(NDS)-0833, 2021).", "Spin–orbit coupling is left out, which can move the gradients at and beside Tl. In our tests it moved some heavy elements' by next to nothing, and Bi's in Bi₂Se₃ by over half.", "We haven't compared a gradient at Tl with measurement, so the known error doesn't cover it.", "The remaining notes are on the crystal's structure and ground state.", "Without spin–orbit coupling, a narrow gap in r²SCAN+rVV10 of a compound of Sb, Te, Hg or Tl can be too wide as well as too narrow."], "structure": {"cell": {"a": 4.261, "b": 10.61, "c": 7.428}, "sites": [["Cs", "4d", 0, 0.1834, 0], ["Tl", "2a", 0, 0, 0.4996], ["P", "2b", 0, 0.5, 0.7716]], "relaxed_in": "r²SCAN+rVV10", "starting_structure": "a calculated one from the Alexandria database"}, "values": {"sites": {"Cs": {"Vzz_1e21_V_per_m2": -13.7, "asymmetry": 0.03, "Vzz_axis": "towards a neighbouring P", "isotope": "133Cs", "quadrupole_coupling_size_MHz": 1.13, "highest_NQR_line_MHz": 0.243}, "Tl": {"Vzz_1e21_V_per_m2": 68.5, "asymmetry": 0.25}, "P": {"Vzz_1e21_V_per_m2": 1.62, "asymmetry": 0.37}}}, "ground_state": {"method": "r²SCAN+rVV10", "program": "dft", "energy_above_hull_meV_per_atom": 60, "magnetic_order": "none"}, "notes_on_the_results": {"notes": ["Among the atoms of Cs, Vzz lies along 2 different directions."]}, "run_times": {"this_property": ["r²SCAN+rVV10 single point with electric field gradients (4 atoms, 288 k-points): 19 s on 4 vCPUs (Intel Xeon)."]}}